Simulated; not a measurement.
{"formula": "ThO2", "space_group": "Fm-3m", "property": "relaxed structure and ground state", "method": {"name": "BLYP", "program": "dft", "in_general": "The crystal is relaxed with density functional theory in a plane-wave PAW code, using BLYP, a GGA functional, with spin. DFT starts from a learned potential's guess (PET-MAD or PET-OMat) where that lies near the starting structure, and from the starting structure too where the guess goes far. A few collinear magnetic orders are tried wherever a moment survives, and the relaxation keeps the starting symmetry unless such an order lowers it. All this is at 0 K, for perfectly ordered crystals, without zero-point energy, spin–orbit coupling, a Hubbard U or long-range dispersion forces."}, "notes": ["Thorium has no stable isotope, so this crystal is radioactive."], "values": {"volume_Å3_per_atom": 15.28, "density_g_per_cm3": 9.56, "formation_energy_eV_per_atom": -4.057, "band_gap_eV": 4.45, "least_direct_gap_eV": 4.53, "magnetic_order": "none"}, "structure": {"cell": {"a": 5.681}, "sites": [["Th", "4a", 0, 0, 0], ["O", "8c", 0.25, 0.25, 0.25]], "relaxed_in": "BLYP", "starting_structure": "a measured one from the Crystallography Open Database", "before_relaxation": {"space_group": "Fm-3m", "cell": {"a": 5.592}, "sites": [["Th", "4a", 0, 0, 0], ["O", "8c", 0.25, 0.25, 0.25]]}}, "measured": ["Measured at an unlisted temperature: a = 5.592 Å (Hund and Dürrwächter, Zeitschrift für anorganische und allgemeine Chemie 265, 67, 1951; COD 1541590). The relaxed volume is 4.8% larger."], "notes_on_the_results": {"notes": ["Relaxed ThO₂: space group Fm-3m, 3 atoms in the primitive cell, 15.28 Å³ per atom, 9.56 g/cm³", "Neighbours: Th has 8 O at 2.46 Å [ThO₈ cube]. O has 4 Th at 2.46 Å.", "Formation energy: −4.057 eV per atom, from fcc Th (space group Fm-3m) and O₂ molecules.", "Magnetism: no moments survive from a start with parallel spins.", "Band gap (BLYP): 4.45 eV, indirect, from a point near k = (0.52, 0.52, 0) to a point near k = (0.67, 0.67, 0). At their nearest, the two edges' k-points lie 0.22 Å⁻¹ apart. The least direct gap is 4.53 eV, at a point near k = (0.61, 0.61, 0). Here k is in the reciprocal axes of the conventional cell."]}, "run_times": {"this_calculation": ["BLYP single point, 2 runs (3 atoms): 3 s (9×9×9 k-mesh) and 5 s (6×6×6 k-mesh, spin-polarised) on 4 vCPUs.", "BLYP relaxation (3 atoms, 6×6×6 k-mesh, 5 steps): 3 s on 4 vCPUs (AMD EPYC).", "BLYP single point with band energies, 3 runs (3 atoms, 6×6×6 k-mesh): from 4 s (bands at 53 k-points) to 6 s (bands at 11 k-points) on 4 vCPUs (Intel Xeon), summing to 14 s.", "Together these used 1.7 vCPU-minutes."]}}